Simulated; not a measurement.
{"step": "Ru(CH3C(CH)C(CH2)CH3)(CO)3* → Ru(CO)3* + CH3C(CH)C(CH2)CH3*", "face": "Ru(10-11)", "about": "Part of a network of reactions for the thermal atomic layer deposition of Ru on itself. The slab was cut from the crystal at rev-vdW-DF2's lattice (a = 2.711, c = 4.276 Å), and is 6.5 Å thick, with its lowest 50% of atoms held. In rev-vdW-DF2 its surface energy is 10% above that of the lowest face that was tried, (0001). In rev-vdW-DF2's tests of this slab with Cl, CO and an adatom, a finer k-mesh than the energies' moved an energy of adsorption by up to 0.02 eV (1.0%), a wider cell (where the site was the same) by 0.008 eV (0.4%), and more held layers by 0.09 eV (4.8%), where the percentages are of those energies' mean size.", "method": "Plane-wave PAW DFT in our DFT code. rev-vdW-DF2 made the structures and vibrations, from starts that learned potentials proposed, and r²SCAN+rVV10, optB88-vdW and RPBE are single points on those structures. optB88-vdW is close kin to rev-vdW-DF2, so their agreement shows little, and RPBE has no dispersion, so it binds large fragments too weakly. A star marks what is adsorbed. Each fragment is alone in its cell on a clean face, where a film that grows is crowded and rough. Energies are electronic, with no zero-point energy unless they say so. The slab is Ru96, with its lowest 48 atoms held, in a cell of 1.59 nm² by 25 Å, with a dipole correction. Its k-mesh is 2×2 shifted for structures and 2×2 shifted for energies, which are extrapolated from a Gaussian smearing of 0.2 eV. Each energy had a search for lower electronic states. rev-vdW-DF2's also tested for a magnet, and the other methods have spin only where it found one. Wavenumbers are with the slab held still, so by the reduced mass the stretch of a bond to one of its atoms is too low, by up to about half where that atom is much the lighter. Reactants and products are each at their lowest found, and apart, from runs that aren't among those timed here. Atoms count as bonded within 1.22 times the sum of their covalent radii plus 0.1 Å, and hollows of different stacking aren't told apart.", "search": "The learned potential PET-MAD began 32 scans, and refined the lowest, which it also tried at 24 other places. Another learned potential climbed from 32 copies of the lowest tops. DFT tried 2 of the lowest paths, and a lower one may exist. Moves between sites and conformers are taken to be faster than the step. One calculator jumped between all these structures, which is the likely cause of any warning on its trajectory's energy.", "known_errors": ["Against 15 barriers of small molecules on Ru, Rh, Ir and NiAl, derived from measurements (three are those of functionals that match molecular beams, one of them RPBE), the mean absolute error was 0.41 eV (46% of the mean size) in rev-vdW-DF2, 0.50 (55%) in r²SCAN+rVV10, 0.35 (39%) in optB88-vdW and 0.16 (18%) in RPBE. On average rev-vdW-DF2 put the 7 from the gas 0.56 eV (77%) too low, the 5 splittings on the surface 0.29 eV (31%) too low and the 3 recombinations 0.28 eV (22%) too high. In rev-vdW-DF2, 29 differences between them of over 0.2 eV (0.87 on average) were 58% off, and 86% had the right sign. So rev-vdW-DF2 missed our pass mark (0.2 eV and 25%, with differences under 50% off and 85% right in sign). RPBE met it. Trends between faces are barely tested. No measured case had a halogen, a precursor or a large ligand, or was on Mo or a silicide.", "In all 26 whole reactions that were checked against tabulated enthalpies (of metal halides, carbonyls and RuO₄), all four methods put the way from the gaseous precursor to the film too far uphill, by a mean 1.6 to 1.9 eV a molecule (47% to 57% of the mean size). Their spread doesn't show this error, and how it's shared among the steps is unknown.", "A random 162 steps were searched again on PET-MAD alone, about three times as hard and from another seed. In rev-vdW-DF2 its top was over 0.1 eV lower (about 14% of a typical barrier) in 24, and that much higher in 11. Only 10 of the lower ones were converged saddles that lead to the products, and those were at most 0.5 eV lower.", "As a test of the program alone, VASP made r²SCAN+rVV10 single points on the same structures for 1099 steps of smaller fragments without spin. Its barriers differed from our DFT code's by a mean 0.004 eV (0.6% of their mean size), and by at most 0.03."], "outcome": "The top is a saddle that was converged on DFT's forces, with a negative curvature along its mode. DFT relaxations from its two sides gave the structures before and after it. Those could stop at 0.05 eV/Å, so either may be a shelf and no true minimum.", "top_above_the_reactants_eV": {"rev-vdW-DF2": 0.26, "r²SCAN+rVV10": 0.19, "optB88-vdW": 0.3, "RPBE": 0.3, "range": "0.11 eV, 42% of their mean size (0.11 eV without RPBE)"}, "reaction_energy_eV": {"rev-vdW-DF2": -0.28, "r²SCAN+rVV10": -0.39, "optB88-vdW": -0.14, "RPBE": -0.14, "range": "0.25 eV, 105% of their mean size (0.25 eV without RPBE)", "signs": "agree"}, "rates": {"about": "By transition-state theory, at kT/h over the highest in free energy of the top and the two sides, with no tunnelling, diffusion or count of equivalent paths. Where two fragments meet, a constant is per site, and is to be multiplied by both coverages. The adsorbate's atoms vibrate harmonically on a rigid slab, with imaginary modes and those under 50 cm⁻¹ raised to that, which understates the entropy of what is loosely bound.", "°C": [200, 300, 400], "forward": {"rev-vdW-DF2_zero_point_change_to_the_top_eV": -0.05, "rev-vdW-DF2_prefactor_over_the_top_at_300_°C_per_s": "5.9e+11", "log10_rate_constant_per_s": {"rev-vdW-DF2": [9.6, 9.9, 10.2], "r²SCAN+rVV10": [10.3, 10.5, 10.7], "optB88-vdW": [9.0, 9.5, 9.8], "RPBE": [9.1, 9.5, 9.9], "range": [1.3, 1.0, 0.9], "range_without_RPBE": [1.3, 1.0, 0.9]}}, "backward": {"rev-vdW-DF2_zero_point_change_to_the_top_eV": 0.01, "rev-vdW-DF2_prefactor_over_the_top_at_300_°C_per_s": "3.4e+12", "log10_rate_constant_per_s": {"rev-vdW-DF2": [6.7, 7.7, 8.4], "r²SCAN+rVV10": [6.3, 7.4, 8.1], "optB88-vdW": [7.7, 8.6, 9.1], "RPBE": [7.8, 8.6, 9.2], "range": [1.5, 1.2, 1.1], "range_without_RPBE": [1.4, 1.2, 1.0]}}}, "in_rev-vdW-DF2": {"apart": {"Ru(CH3C(CH)C(CH2)CH3)(CO)3*": "Ru to 4 Ru; C to 2 Ru (×2); H to 1 Ru; C to 1 Ru (×4); O to 2 Ru", "Ru(CO)3*": "Ru to 4 Ru; C to 4 Ru; C to 2 Ru; O to 2 Ru", "CH3C(CH)C(CH2)CH3*": "C to 3 Ru; C to 1 Ru (×2); C to 2 Ru; H to 1 Ru"}, "along_the_path": {"before": {"eV_against_the_top_on_the_structures_mesh": -0.07, "parting_Ru1–C10_Å": 2.49, "bonded": "Ru to 4 Ru; C to 3 Ru (×2); C to 1 Ru (×4); O to 1 Ru (×2)"}, "top": {"eV_against_the_top_on_the_structures_mesh": 0.0, "parting_Ru1–C10_Å": 2.91, "bonded": "Ru to 4 Ru; C to 3 Ru (×2); H to 1 Ru; C to 1 Ru (×3); C to 2 Ru; O to 1 Ru (×2)"}, "after": {"eV_against_the_top_on_the_structures_mesh": -0.14, "parting_Ru1–C10_Å": 3.35, "bonded": "Ru to 4 Ru; C to 3 Ru (×2); H to 1 Ru (×2); C to 1 Ru (×3); C to 2 Ru; O to 1 Ru (×2)"}}, "at_the_top": {"bonds_to_the_slab_Å": {"Ru1–Ru(s)": [2.65, 2.78, 2.81, 2.92], "C2–Ru(s)": [2.04, 2.14, 2.27], "H3–Ru(s)": [2.01], "C4–Ru(s)": [2.31], "C9–Ru(s)": [2.2], "C10–Ru(s)": [2.13, 2.48], "C19–Ru(s)": [2.0], "O20–Ru(s)": [2.27], "C21–Ru(s)": [2.19, 2.28, 2.3], "O22–Ru(s)": [2.12]}, "own_bonds_Å": {"C2–H3": 1.16, "C2–C4": 1.44, "C4–C5": 1.51, "C4–C9": 1.47, "C9–C10": 1.48, "Ru1–H11": 1.93, "C10–H11": 1.2, "C9–C13": 1.52, "Ru1–C17": 1.9, "C17–O18": 1.16, "Ru1–C19": 2.0, "C19–O20": 1.23, "Ru1–C21": 1.94, "C21–O22": 1.26}, "bader_charge_e": -1.49, "bader_charges_e": {"Ru1": 0.52, "C2": -0.38, "C4": -0.06, "C5": 0.03, "C9": -0.09, "C10": -0.24, "C13": 0.02, "C17": 0.91, "O18": -1.1, "C19": 0.55, "O20": -1.1, "C21": 0.4, "O22": -1.06}, "work_function_eV": {"clean": 5.2, "with_it": 5.03}, "d_band_centre_of_the_bonded_atoms_when_clean_eV": -1.37, "largest_move_of_a_slab_atom_Å": 0.17, "wavenumbers_cm-1": "115i 54 56 86 97 116 121 127 131 150 157 219 240 256 263 289 305 329 333 354 364 384 392 408 420 457 473 492 498 528 541 563 568 625 716 770 909 969 973 980 986 1051 1059 1125 1152 1246 1274 1311 1344 1355 1379 1408 1415 1430 1441 1500 1900 1974 2356 2902 2913 2979 2982 2989 3010 3019", "structure_Å": "Ru1 0.00 0.00 1.95; C2 -0.57 -3.40 1.33; H3 0.30 -3.96 1.86; C4 -1.82 -3.66 2.01; C5 -1.86 -4.85 2.94; H6 -1.77 -4.51 3.99; H7 -1.04 -5.55 2.73; H8 -2.80 -5.41 2.85; C9 -2.91 -2.67 2.11; C10 -2.63 -1.23 1.93; H11 -1.58 -0.98 2.44; H12 -3.36 -0.60 2.46; C13 -4.03 -2.99 3.09; H14 -4.85 -2.27 2.98; H15 -3.66 -2.94 4.13; H16 -4.45 -4.00 2.93; C17 0.37 -0.03 3.81; O18 0.61 -0.01 4.94; C19 0.59 1.90 1.72; O20 1.31 2.81 2.13; C21 1.38 -1.28 1.51; O22 2.24 -2.01 2.07; Ru(s) -0.01 -2.07 -0.11; Ru(s) 1.73 0.00 -0.23; Ru(s) -0.40 1.75 0.00; Ru(s) -2.07 -0.32 0.08; Ru(s) -1.79 -4.18 -0.25; Ru(s) 0.83 -4.61 0.03; Ru(s) -3.80 -2.46 0.12; Ru(s) 1.43 3.78 0.09; Ru(s) 2.66 -2.51 0.04"}}, "notes": ["Whatever has over nine atoms other than H is in a wider cell than the rest. Each energy is taken against its own cell's clean slab."], "notes_on_the_results": {"doubts": ["Ru(CO)3* has a ligand that touches its Ru only by another atom than the usual C, which is 2.82 Å away."]}, "run_times": ["a search for a fragment's poses with the learned potential PET-MAD (118 atoms): 1,867 s on 16 vCPUs (Intel Xeon).", "a search for a step's saddles with the learned potential PET-MAD (118 atoms): 1,991 s on 16 vCPUs (Intel Xeon).", "rev-vdW-DF2 search for a saddle and its ends in our DFT code, with the learned potential PET-MAD choosing the steps (118 atoms): 1,389 s on 16 vCPUs (AMD EPYC).", "rev-vdW-DF2 relaxation of a slab in our DFT code (96 atoms): 107 s on 16 vCPUs (Intel Xeon).", "rev-vdW-DF2 single point on a slab in our DFT code, with a search for lower electronic states, 3 runs (96 to 118 atoms): 45 to 756 s each on 16 vCPUs (AMD EPYC, Intel Xeon).", "r²SCAN+rVV10 single point on a slab in our DFT code, with a search for lower electronic states, 2 runs (96 to 118 atoms): 347 to 422 s each on 16 vCPUs (AMD EPYC, Intel Xeon).", "optB88-vdW single point on a slab in our DFT code, with a search for lower electronic states, 2 runs (96 to 118 atoms): 58 to 67 s each on 16 vCPUs (AMD EPYC).", "RPBE single point on a slab in our DFT code, with a search for lower electronic states, 2 runs (96 to 118 atoms): 39 to 80 s each on 16 vCPUs (AMD EPYC, Intel Xeon).", "searches for saddles and their ends with a learned potential, and not DFT (118 atoms): 26 s on one shared H100.", "rev-vdW-DF2 force constants of an adsorbate by finite differences in our DFT code, 4 runs (118 atoms): 1,127 to 4,029 s each on 16 vCPUs (AMD EPYC, Intel Xeon)."]}